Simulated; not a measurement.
{"formula": "Rh2NiGa", "space_group": "P4/mmm", "property": "magnetic ground state among collinear orders", "method": {"name": "r²SCAN", "program": "dft", "known_error": "On metals of V to Ni other than oxides and halides in our tests, it told rightly whether a magnet has a net moment or is an antiferromagnet in 82 of 96, made strong magnets' net moments 14% too large on average, and gave moments to 13 of 22 that have no magnetic order. Its competing phases and elements may have used any of our builds. Put on one zero, their energies agreed within 0.13 meV per atom in nine of ten, but about one magnetic run in fifty ended in another state."}, "notes": ["The moments are spins alone, and a site's is that within a sphere whose radius is about 0.4 of its atom's shortest bond.", "Moments that are too large can reverse the polarisation's sign, as they do in iron.", "In our tests r²SCAN made most magnetic metals' net moments too large, a few by over half. A weak moment can be several times too large, and even a large one may not be real."], "caution": "Some of these results are doubtful; see the notes after them.", "structure": {"cell": {"a": 4.177, "c": 2.975}, "sites": [["Rh", "2e", 0, 0.5, 0.5], ["Ni", "1a", 0, 0, 0], ["Ga", "1c", 0.5, 0.5, 0]], "relaxed_in": "r²SCAN", "starting_structure": "a calculated one from the Open Quantum Materials Database"}, "values": {"magnetic_order": "ferromagnetic", "kind_of_order_is_decided_in_this_method": false, "net_moment_μB_per_formula_unit": 1.87, "magnetisation_T": 0.42, "site_moments_μB": {"Rh": 0.51, "Ni": 1.01, "Ga": -0.03}, "spin_polarisation_at_fermi_level_percent": -50, "list_of_orders": [{"order": "spins opposed in none of the Ni–Ni pairs at 2.98 Å and all at 4.18 Å (no moment on Rh)", "energy_meV_per_magnetic_atom": -0.2}, {"order": "parallel spins", "energy_meV_per_magnetic_atom": 0}, {"order": "spins opposed in all of the Ni–Ni pairs at 2.98 Å and none at 4.18 Å (no moment on Rh)", "energy_meV_per_magnetic_atom": 2.6}]}, "ground_state": {"method": "r²SCAN", "program": "dft", "energy_above_hull_meV_per_atom": 23}, "notes_on_the_results": {"notes": ["By their coarse meshes of k-points, the list's energies can be several meV off.", "The polarisation is averaged over about 0.1 eV, and is negative since it favours the minority spin.", "The crystal lies 23 meV per atom above another structure of this formula, one from the Materials Project in space group Fm-3m.", "The magnetic order is undecided, since the lowest states are too close to rank with confidence. One of them has opposed spins and no net moment, and the values are for another.", "This is the lowest state found from 11 collinear starts. The list's distances and energies, per Rh or Ni atom, are from rougher runs with fewer k-points, on the structure relaxed from parallel spins. With the two compared states relaxed and with the full k-points, the best other state lies 0.3 meV per Rh or Ni atom higher. The list leaves out further states, from +6.2 up."]}}